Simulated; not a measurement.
{"formula": "LaNi3Cu2", "space_group": "Cmmm", "property": "relaxed structure and formation energy", "method": {"name": "r²SCAN", "program": "dft", "known_error": "On alloys and other crystals with few anions or none in our tests, it missed measured formation enthalpies by 0.05 eV per atom and volumes by 1.5% on average. Its competing phases and elements may have used any of our builds. Put on one zero, their energies agreed within 0.13 meV per atom in nine of ten, but about one magnetic run in fifty ended in another state."}, "notes": ["A learned potential took the relaxation's first steps, and DFT finished it. No distortion of lower symmetry was looked for, except any that an order of spins or orbitals brings, so the crystal may be unstable against one.", "The hull is built from a list of measured and predicted phases of these elements, in the same method. Most of those were relaxed by a learned potential and then loosely by DFT, which in a few left the potential's cell as it was.", "In our tests the cohesive energies of 22 transition metals missed by 0.4 eV per atom on average, and a compound carries its elements' errors in proportion.", "The states at the Fermi level are averaged over about 0.1 eV.", "A label such as Ni1 counts that element's sites, in the structure's order.", "The formation energy is relative to double hcp La, ferromagnetic fcc Ni and fcc Cu."], "structure": {"cell": {"a": 5.009, "b": 8.601, "c": 4.019}, "sites": [["La", "2a", 0, 0, 0], ["Ni", "2c", 0.5, 0, 0.5], ["Ni", "4i", 0, 0.3422, 0], ["Cu", "4f", 0.25, 0.25, 0.5]], "relaxed_in": "r²SCAN", "before_relaxation": {"source": "a guess, made by putting other elements into another crystal's structure, and relaxing or resizing it with learned potentials", "space_group": "Cmmm", "cell": {"a": 4.987, "b": 8.585, "c": 4.025}, "sites": [["La", "2a", 0, 0, 0], ["Ni", "2c", 0.5, 0, 0.5], ["Ni", "4i", 0, 0.3401, 0], ["Cu", "4f", 0.25, 0.25, 0.5]]}}, "values": {"formation_energy_eV_per_atom": -0.217, "energy_above_hull_meV_per_atom": 0, "cohesive_energy_eV_per_atom": 4.5, "band_gap_eV": 0.0, "states_at_fermi_level_per_eV_per_atom": 0.5, "unenhanced_sommerfeld_coefficient_mJ_per_K2_per_mol_of_atoms": 1.19, "density_g_per_cm3": 8.48, "volume_Å3_per_atom": 14.43, "magnetic_order": "none", "dimensions_of_bonding": 3, "is_polar": false, "nearest_neighbours_Å": {"Ni–Ni": 2.42, "Ni–Cu": 2.49, "La–Ni": 2.85}, "neighbours": {"La": "10 Ni (4 at 2.85, 2 at 2.94 and 4 at 3.21 Å), 8 Cu at 3.20 Å and 2 La at 4.02 Å", "Ni1": "4 Ni at 2.42 Å, 4 Cu at 2.49 Å and 4 La at 3.21 Å [icosahedron]", "Ni2": "5 Ni (2 at 2.42, 1 at 2.71 and 2 at 2.96 Å), 4 Cu at 2.50 Å and 3 La (2 at 2.85 and 1 at 2.94 Å)", "Cu": "6 Ni (2 at 2.49 and 4 at 2.50 Å), 2 Cu at 2.50 Å and 4 La at 3.20 Å [icosahedron]"}, "lowest_mixture_of_other_formulas": [{"formula": "La2Ni5Cu5", "space_group": "Pmmm", "share_of_atoms": 0.8, "formation_energy_eV_per_atom": -0.212, "structure_is_from": "the Materials Project"}, {"formula": "LaNi5", "space_group": "P6/mmm", "share_of_atoms": 0.2, "formation_energy_eV_per_atom": -0.235, "structure_is_from": "the Materials Project"}], "energy_above_that_mixture_meV_per_atom": 0}, "measured": ["Measured on LaNi3Cu2 (Haucke compound, P6/mmm): Sommerfeld coefficient 2.69 mJ/(K²·mol of atoms) (polycrystal, low-temperature calorimetry).", "Measured on LaNi3Cu2 (Haucke compound, P6/mmm): band gap 0 eV (a metal, no gap).", "Measured on LaNi3Cu2 (P6/mmm): formation enthalpy -128.3 kJ/mol (298 K)."], "notes_on_the_results": {"notes": ["Another structure of this formula, one from the Materials Project in space group P6/mmm, is level with the crystal, and has nearly the same volume.", "The relaxed crystal is itself among the listed phases, one built by analogy with a form of LaNi₃CuAl.", "No lower state came from starting with parallel or opposed spins."]}, "run_times": {"relaxation_and_ground_state": ["The learned potential PET-OMat, first guess at the structure, which DFT may not use (6 atoms): 12 s on 4 vCPUs (AMD EPYC).", "r²SCAN single point, 10 runs: from 8 s (6 atoms, 360 k-points, light settings) to 32 s (12 atoms, 180 k-points, spin-polarised, light settings) on 4 vCPUs (AMD EPYC), summing to 3.1 min.", "r²SCAN single point (12 atoms, 180 k-points, spin-polarised, light settings): 14 s on 16 vCPUs (AMD EPYC).", "r²SCAN relaxation (6 atoms, 504 k-points, 5 steps): 23 s on 4 vCPUs (AMD EPYC).", "r²SCAN single point with band energies (6 atoms, 504 k-points, bands at 393 k-points): 9 s on 16 vCPUs (AMD EPYC).", "Together these used 21 vCPU-minutes."]}}